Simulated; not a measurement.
{"formula": "NaGa3Te5", "space_group": "R32", "property": "relaxed structure and formation energy", "method": {"name": "r²SCAN+rVV10", "program": "dft"}, "notes": ["A learned potential took the relaxation's first steps, and DFT finished it. No distortion of lower symmetry was looked for, except any that an order of spins or orbitals brings, so the crystal may be unstable against one.", "The values with spin–orbit coupling rest on a further run, with no atom moved. All the others leave it out.", "The hull is built from a list of measured and predicted phases of these elements, in the same method. Most of those were relaxed by a learned potential and then loosely by DFT, which in a few left the potential's cell as it was.", "A label such as Na1 counts that element's sites, in the structure's order.", "The formation energy is relative to bcc Na, α-Ga and trigonal Te.", "Our list of phases has no other structure of this formula, so none was compared.", "The gap in r²SCAN+rVV10 is typically 20 to 30% too narrow, by our tests.", "With spin–orbit coupling a gap in r²SCAN+rVV10 is usually too narrow, so it needn't be nearer the real one than the gap without."], "caution": "Some of these results are doubtful; see the notes after them.", "values": {"formation_energy_eV_per_atom": -0.561, "energy_above_hull_meV_per_atom": 0, "cohesive_energy_eV_per_atom": 3.09, "band_gap_eV": 1.46, "gap_is_direct": false, "least_direct_gap_eV": 1.48, "density_g_per_cm3": 5.25, "volume_Å3_per_atom": 30.57, "magnetic_order": "none", "formation_energy_with_spin_orbit_eV_per_atom": -0.554, "band_gap_with_spin_orbit_eV": 1.22, "least_direct_gap_with_spin_orbit_eV": 1.28, "dimensions_of_bonding": 3, "is_polar": false, "nearest_neighbours_Å": {"Ga–Te": 2.6, "Na–Te": 3.21}, "neighbours": {"Na1": "6 Te at 3.28 Å", "Na2": "6 Te (2 at 3.21, 2 at 3.22 and 2 at 3.30 Å)", "Ga1 and Ga2": "4 Te at 2.60 to 2.68 Å [GaTe₄ tetrahedron, angles 97 to 119°]", "Te1 and Te4": "3 Ga at 2.64 to 2.68 Å", "Te2, Te3 and Te5": "2 Ga at 2.60 to 2.64 Å (90 to 114° apart) and 2 Na at 3.21 to 3.30 Å"}, "shortest_distances_of_other_pairs_Å": {"Ga–Ga": 3.48, "Na–Ga": 3.65}, "lowest_mixture_of_other_formulas": [{"formula": "Ga2Te3", "space_group": "Cc", "share_of_atoms": 0.556, "formation_energy_eV_per_atom": -0.382, "structure_is_from": "the Materials Project"}, {"formula": "NaGaTe2", "space_group": "I4/mcm", "share_of_atoms": 0.444, "formation_energy_eV_per_atom": -0.706, "structure_is_from": "the Materials Project"}], "energy_above_that_mixture_meV_per_atom": -35}, "measured": ["Measured at an unlisted temperature: a = 14.580 Å and c = 17.761 Å (Zeitschrift für Kristallographie 211, 629, 1996; COD 8104129). The relaxed volume is 0.9% larger. In the measured cell, the relaxed fractional coordinates put every atom within 0.03 Å of its measured place.", "The measured bulk modulus is 20.4 GPa, at 298 K, from the speeds of sound, on a polycrystal (Cherniushok et al., Chemistry of Materials, 2022).", "The measured isotropic Young's modulus is 33.8 GPa, at 298 K, from the speeds of sound, on a polycrystal (Cherniushok et al., Chemistry of Materials, 2022).", "The measured isotropic Poisson's ratio is 0.22, at 298 K, from the speeds of sound, on a polycrystal (Cherniushok et al., Chemistry of Materials, 2022).", "The measured longitudinal speed of sound is 2.8 km/s, at 298 K, by ultrasound, on a polycrystal (Cherniushok et al., Chemistry of Materials, 2022).", "The measured transverse speed of sound is 1.67 km/s, at 298 K, by ultrasound, on a polycrystal (Cherniushok et al., Chemistry of Materials, 2022).", "The measured Debye temperature is 169 K, from the speeds of sound, on a polycrystal (Cherniushok et al., Chemistry of Materials, 2022).", "Measured: volume 30.28 Å³/atom (diffraction)."], "structure": {"cell": {"a": 14.636, "c": 17.793}, "sites": [["Na", "3a", 0, 0, 0], ["Na", "9e", 0.2552, 0, 0.5], ["Ga", "18f", 0.0042, 0.59, 0.7477], ["Ga", "18f", 0.0759, 0.8863, 0.2624], ["Te", "6c", 0, 0, 0.3276], ["Te", "9d", 0.4214, 0, 0], ["Te", "9e", 0.8283, 0, 0.5], ["Te", "18f", 0.0344, 0.5682, 0.3964], ["Te", "18f", 0.0619, 0.1907, 0.1214]], "relaxed_in": "r²SCAN+rVV10", "before_relaxation": {"source": "a measured one from the Crystallography Open Database", "space_group": "R32", "cell": {"a": 14.58, "c": 17.761}, "sites": [["Na", "3a", 0, 0, 0], ["Na", "9e", 0.256, 0, 0.5], ["Ga", "18f", 0.0055, 0.5905, 0.7483], ["Ga", "18f", 0.0754, 0.8858, 0.2633], ["Te", "6c", 0, 0, 0.3287], ["Te", "9d", 0.4215, 0, 0], ["Te", "9e", 0.8275, 0, 0.5], ["Te", "18f", 0.0338, 0.5672, 0.3959], ["Te", "18f", 0.0616, 0.1897, 0.1225]]}}, "notes_on_the_results": {"notes": ["Through its 6 Te, Na1 shares corners with 6 Na (Na–Te–Na 150°) and 12 Ga. Through its 6 Te, Na2 shares edges with 4 Ga, and corners with 6 Na (Na–Te–Na 150 to 157°) and 4 Ga. Through its 4 Te, Ga1 shares edges with 1 Na and 1 Ga, and corners with 2 Na and 4 Ga (Ga–Te–Ga 90 to 97°). Through its 4 Te, Ga2 shares an edge with 1 Na, and corners with 2 Na and 6 Ga (Ga–Te–Ga 94 to 114°).", "The relaxed crystal is itself among the listed phases, one from the Materials Project, and the Materials Project or the COD lists a sample in its space group.", "No moments survive from a start with parallel spins.", "The band gap is indirect, from Γ to a point near k = (0, 0.56, 0.28). At their nearest, the two edges' k-points lie 0.29 Å⁻¹ apart. The least direct gap lies at Γ. Here k is in the reciprocal axes of the conventional cell.", "Its band edges weren't searched for again with spin–orbit coupling, so its gap with that may be too wide."], "on_the_method": {"known_error": "On compounds with a large volume per atom in our tests, it missed measured formation enthalpies by 0.06 eV per atom and volumes by 1.7% on average. Its competing phases and elements may have used any of our builds. Put on one zero, their energies agreed within 0.13 meV per atom in nine of ten, but about one magnetic run in fifty ended in another state."}}, "run_times": {"relaxation_and_ground_state": ["The learned potential PET-MAD, first guess at the structure, which DFT may not use (36 atoms): 15 s on 4 vCPUs (AMD EPYC).", "r²SCAN+rVV10 single point, 2 runs (36 atoms): 24 s (3×3×3 k-mesh, spin-polarised) and 26 s (54 k-points) on 16 vCPUs (AMD EPYC).", "r²SCAN+rVV10 single point (36 atoms, 2×2×2 k-mesh): 67 s on 4 vCPUs (Intel Xeon).", "r²SCAN+rVV10 relaxation (36 atoms, 3×3×3 k-mesh, 6 steps): 48 s on 16 vCPUs (AMD EPYC).", "r²SCAN+rVV10 single point with band energies, 3 runs (36 atoms, 3×3×3 k-mesh): from 30 s (bands at 14 k-points) to 55 s (bands at 24 k-points) on 16 vCPUs (AMD EPYC), summing to 2.0 min.", "r²SCAN+rVV10+SOC single point with band energies (36 atoms, 2×2×2 k-mesh, bands at 9 k-points): 1.7 min on 16 vCPUs (AMD EPYC).", "Together these used 91 vCPU-minutes."]}}